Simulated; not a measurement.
{"formula": "Sb2O3", "space_group": "Pccn", "property": "point defect", "of": {"defect": "F on O's site", "site": ["O", "4c", 0.25, 0.25, 0.5247]}, "method": {"name": "r²SCAN supercell at one k-point, searched from several starting structures in PBEsol, corrected for its size, and set against HSE06's band edges", "program": "VASP 6.6.1, with our DFT code for the band edges and the permittivity, and pydefect 0.10.1 for the correction", "known_error": "Twenty donors' levels were 0.15 eV from measured ones on average, but the seven deeper than 0.1 eV were 0.4 off and the worst 1.4; formation energies were 0.5 eV off for Schottky and Frenkel pairs, nearly all in halides, and a like calculation of neutral oxygen vacancies was 0.8 eV off."}, "notes": ["The remaining notes are on the crystal's structure and ground state.", "The gap in r²SCAN is typically 20 to 30% too narrow, by our tests."], "caution": "Some of these results are doubtful; see the notes after them.", "structure": {"cell": {"a": 5.029, "b": 12.519, "c": 5.438}, "sites": [["Sb", "8e", 0.0465, 0.1274, 0.1786], ["O", "4c", 0.25, 0.25, 0.5247], ["O", "8e", 0.152, 0.0592, 0.8567]], "relaxed_in": "r²SCAN", "starting_structure": "a measured one from the Crystallography Open Database"}, "values": {"host_band_gap_eV": 3.19, "stable_charges": [1, -1], "transition_levels": [{"charges": "+1/-1", "above_valence_band_eV": 2.55, "below_conduction_band_eV": 0.65}], "formation_energy_with_fermi_level_at_valence_band_top_eV": {"+1": -1.71, "-1": 3.38}, "formation_energy_with_fermi_level_in_mid_gap_eV": -0.12, "growth_for_these_energies": {"favours_the_defect": "most", "chemical_potentials_from_elements_at_0_K_eV": {"F": -3.39, "O": -2.34}, "in_equilibrium_with": ["elemental Sb", "solid SbOF from the Materials Project"]}}, "ground_state": {"method": "r²SCAN", "program": "our DFT code", "energy_above_hull_meV_per_atom": 0, "magnetic_order": "none"}, "notes_on_the_results": {"notes": ["Charges from +1 to −1 were calculated, in a supercell of 80 atoms whose images lie 10.9 Å apart. There, at one mean-value k-point, away from Γ, VASP relaxed twelve defect structures with PBEsol, and then, with r²SCAN, the best at each charge that the defect held. A relaxation stops, often at its first step in the second functional, once it is predicted to gain under 4 meV more in the first or 8 meV in the second, and that gain is counted. One that runs out of steps may have up to 50 meV left. The size correction (after Kumagai and Oba) uses a static permittivity taken as 13 to over 200 by axis. In our DFT code's perturbation theory with r²SCAN a polar vibration is too near zero in frequency to fix the permittivity, and that vibration is taken as real and very soft. Of two sites it is on the one that is lowest at a charge of +1, by 0.33 eV in PBEsol. Its other charges were started only there, and on another site its levels may differ.", "Aligned by the mean electrostatic potential, HSE06's valence-band top lies 0.38 eV below r²SCAN's, and its conduction-band bottom 0.20 eV above r²SCAN's, whose gap is 2.61 eV with the supercell's settings. These values leave out spin–orbit coupling, which hardly changes the ground state's gap. Unless it is said below, a deep level stays put while those edges move, so its depth changes by that edge's shift.", "The level (+1/−1) takes more than one electron at once (negative U), and there the charge 0 lies 0.39 eV higher with its electron self-trapped (and its self-interaction taken out).", "At a charge of +1, it has 3 Sb at 2.26 to 2.72 Å and 4 O at 2.63 to 2.75 Å, where O had 3 Sb at 2.03 to 2.64 Å and 4 O at 2.60 to 2.72 Å. At a charge of −1, it has 3 Sb at 2.26 to 2.66 Å, where O had 2 Sb at 2.03 Å (of which 1 Sb is now 3.23 Å away), and lies 2.4 Å off the site.", "The following capture's numbers are only for information, and aren't settled, since one of its two states is never stable. At a charge of 0 the defect can capture a hole from the valence-band top, which frees 2.94 eV. The atoms then move, by 8.2 amu^½ Å in mass-weighted distance, and give 1.57 eV to phonons, so the emission peaks at 1.36 eV. Of that relaxation, 0.34 eV is the correction for the cell's size, mostly for the ions' polarisation beyond it. The motion and its forces are only those within the cell. By the forces that set off that motion, the phonons' mean energy is 36 meV, and so the Huang–Rhys factor is 44. That makes the band 0.56 eV wide at half its height in the cold, and 0.72 eV at 300 K. The two states' parabolas cross 0.30 eV up, which is the classical barrier to capture without light. Any error in HSE06's gap passes into these energies. This capture is at the level (+1/0), 2.94 eV above the valence-band top and 0.26 eV below the conduction-band bottom. That isn't among the levels above, since the state at a charge of 0 misses being stable by 0.39 eV where it comes nearest. In that state the electron traps itself. 48% of its orbital is on one Sb, with 11% on one O and 9% on another Sb nearby. The first Sb's 3 bonds to O, of 1.98 to 2.20 Å, change by between −0.08 and +0.57 Å, and its bond to F, of 2.26 Å, lengthens by 0.17 Å. The Sb moves 0.34 Å relative to those neighbours. Two other bonds of 2.51 Å, each between one O and one Sb, shorten by between 0.16 and 0.41 Å.", "With the Fermi level at the valence-band top, the formation energy is 1.23 eV at a charge of 0. By these runs that charge is never stable.", "F₂ and O₂ are taken as no richer than at 1000 K and 1 bar, and all else is at 0 K. With the Fermi level less than 1.71 eV above the valence-band top its energy is below zero, so it would form until it had pushed the Fermi level back.", "At a charge of −1 it has moved so far that it is really an interstitial beside a vacancy. Only the nearest neighbours are listed, so longer bonds may be left out. HSE06 often makes so wide a gap too narrow, by a few tenths of an eV or, in the widest, by over 2 eV, so levels may lie further from one edge or both than is given, and one just inside the true gap may be missed. The edges' error also passes into the formation energies of charged states, and of those with a shallow or localised carrier.", "Another form of this crystal is 2 meV per atom lower, so this one may be unstable to a distortion that this supercell can't hold.", "The remaining notes are on the crystal's structure and ground state.", "The crystal's relaxation moved far from the starting structure."]}, "run_times": {"this_property": ["Our DFT code, r²SCAN single point, 2 runs (20 atoms): 8 s (36 k-points) and 15 s (120 k-points) on 4 vCPUs (AMD EPYC).", "Our DFT code, HSE06 single point (20 atoms, 36 k-points): 53 s on 16 vCPUs (AMD EPYC).", "Our DFT code, r²SCAN single point with band energies (20 atoms, 64 k-points, bands at 4 k-points): 12 s on 4 vCPUs (AMD EPYC).", "Our DFT code, r²SCAN DFPT Γ-point phonons, permittivity and Born charges with their ground state (20 atoms, 48 k-points, further k-points of its own for the field's response): 69 s on 16 vCPUs (AMD EPYC).", "Our DFT code, r²SCAN DFPT Γ-point phonons with their ground state (20 atoms, 160 k-points): 1.7 min on 16 vCPUs (AMD EPYC).", "pydefect, finite-size charge corrections, 15 runs: 3 to 5 s each on 4 vCPUs (AMD EPYC), summing to 60 s.", "Its runs, timed or not, include those on the perfect crystal, and any on an element, but not those behind its hull of competing phases."]}}